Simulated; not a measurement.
{"formula": "Tm4Ni2InGe4", "space_group": "C2/m", "property": "plasma frequency and Fermi velocity", "method": {"name": "r²SCAN", "program": "Our DFT code and BoltzTraP2 26.3.1", "known_error": "In our tests on 28 metals, its plasma frequencies missed the measured ones by 13% in the median and were mostly too high, most of all in the magnets Fe and FeSn, at 1.7 and 2.6 times the measured."}, "notes": ["BoltzTraP2 interpolated the bands from 2130 irreducible k-points. The sums over the Fermi surface are at 300 K, without spin–orbit coupling. The plasma frequency is Drude's, unscreened. All electrons are taken to have one mean free path λ, which isn't calculated. Correlations that make electrons heavier are left out.", "The remaining notes are on the crystal's structure and ground state.", "Tm is calculated as trivalent, with its 4f electrons held in the core, so their moment and levels are left out. Its PAW file is pslibrary's, regenerated with an added f projector that was set by agreement with VASP."], "values": {"plasma_frequency_eV": 2.53, "rms_fermi_velocity_1e5_m_per_s": 4.14, "resistivity_times_mean_free_path_1e-16_ohm_m2": 33.7, "lowest_plasma_frequency_eV": 2.12, "highest_plasma_frequency_eV": 2.92, "resistivity_times_mean_free_path_along_best_axis_1e-16_ohm_m2": 26.4, "resistivity_times_mean_free_path_along_worst_axis_1e-16_ohm_m2": 44.2}, "structure": {"cell": {"a": 15.249, "b": 4.169, "c": 6.929, "beta": 108.68}, "sites": [["Tm", "4i", 0.3442, 0, 0.0623], ["Tm", "4i", 0.4072, 0, 0.6071], ["Ni", "4i", 0.2166, 0, 0.6455], ["In", "2a", 0, 0, 0], ["Ge", "4i", 0.065, 0, 0.6631], ["Ge", "4i", 0.2031, 0, 0.2698]], "relaxed_in": "r²SCAN", "starting_structure": "a measured one from the Crystallography Open Database"}, "ground_state": {"method": "r²SCAN", "program": "our DFT code", "energy_above_hull_meV_per_atom": 0, "magnetic_order_without_4f_moments": "none"}, "notes_on_the_results": {"notes": ["The plasma frequency is 2.92 eV along b, 2.50 at 16° from [101] and 2.12 at 24° from c, with a root mean square of 2.53. On their own k-mesh, these sums have 0.27 states per eV and atom at the Fermi level.", "The resistivity times λ is 26.4 × 10⁻¹⁶ Ω m² along b, 35.2 at 19° from the normal to the bc plane and 44.2 at 19° from c, with a harmonic mean of 33.7."]}, "run_times": {"this_property": ["Our DFT code, r²SCAN single point with band energies, 8 runs (11 atoms, 225 k-points): from 14 s (bands at 121 k-points) to 53 s (bands at 1,065 k-points) on 16 vCPUs (AMD EPYC), summing to 3.9 min.", "BoltzTraP2, band interpolation and Boltzmann transport, 4 runs (11 atoms, 6 bands): from 3 s (121 irreducible k-points) to 24 s (2,130 irreducible k-points) on 4 vCPUs (AMD EPYC), summing to 35 s.", "Together these used 65 vCPU-minutes."]}}